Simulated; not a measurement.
{"formula": "Li2V3Si3O10", "space_group": "C2/c", "property": "electric field gradients and quadrupole couplings", "method": {"name": "r²SCAN+U (U = 1 eV on V)", "program": "dft", "known_error": "In our tests on 74 crystals, none a known magnet or with a U, 83 quadrupole couplings lay typically 10% from the measured ones, but small ones can be far off, and in four salts with nearly degenerate d orbitals Fe's Mössbauer splittings were mostly 1.6 to 3 times too large."}, "notes": ["The gradients are for atoms at rest. Vzz is the tensor's principal value of largest size. A coupling is the size of eQVzz/h, for the isotope's tabulated quadrupole moment Q (Stone, IAEA, INDC(NDS)-0833, 2021). A site's number counts its element's sites in the structure's order.", "The gradients are those of the magnetic state, whose order, uneven filling of the orbitals or slight distortion can give a site a gradient or an asymmetry that the structure's symmetry forbids. Where it makes a site's atoms differ, the largest is given. An NQR line leaves out the hyperfine field of that order, which would split it.", "The remaining notes are on the crystal's structure and ground state.", "In our tests on oxides, the gap in r²SCAN with a U missed measured ones by 0.5 eV on average, and was about as often too wide as too narrow.", "r²SCAN+U can choose the wrong magnetic order, or give one to a crystal that really has none."], "caution": "Some of these results are doubtful; see the notes after them.", "values": {"sites": {"Li": {"Vzz_1e21_V_per_m2": 0.137, "asymmetry": 0.89, "isotope": "7Li", "quadrupole_coupling_size_MHz": 0.133, "highest_NQR_line_MHz": 0.075}, "V1": {"Vzz_1e21_V_per_m2": 2.01, "asymmetry": 0.64, "Vzz_axis": "at 87° to its shortest bond (to O)", "isotope": "51V", "quadrupole_coupling_size_MHz": 2.53, "highest_NQR_line_MHz": 0.519}, "V2": {"Vzz_1e21_V_per_m2": -2.86, "asymmetry": 0.37, "Vzz_axis": "towards a neighbouring O", "isotope": "51V", "quadrupole_coupling_size_MHz": 3.59, "highest_NQR_line_MHz": 0.759}, "Si1": {"Vzz_1e21_V_per_m2": 3.85, "asymmetry": 0.96}, "Si2": {"Vzz_1e21_V_per_m2": 3.1, "asymmetry": 0.71}, "O1": {"Vzz_1e21_V_per_m2": 4.41, "asymmetry": 0.96, "isotope": "17O", "quadrupole_coupling_size_MHz": 2.73, "highest_NQR_line_MHz": 0.727}, "O2": {"Vzz_1e21_V_per_m2": 5.61, "asymmetry": 0.94, "isotope": "17O", "quadrupole_coupling_size_MHz": 3.48, "highest_NQR_line_MHz": 0.929}, "O3": {"Vzz_1e21_V_per_m2": 3.42, "asymmetry": 0.61, "isotope": "17O", "quadrupole_coupling_size_MHz": 2.12, "highest_NQR_line_MHz": 0.597}, "O4": {"Vzz_1e21_V_per_m2": 4.16, "asymmetry": 0.68, "isotope": "17O", "quadrupole_coupling_size_MHz": 2.58, "highest_NQR_line_MHz": 0.718}, "O5": {"Vzz_1e21_V_per_m2": 3.3, "asymmetry": 0.44, "isotope": "17O", "quadrupole_coupling_size_MHz": 2.04, "highest_NQR_line_MHz": 0.593}}}, "structure": {"cell": {"a": 15.634, "b": 4.79, "c": 10.437, "beta": 92.67}, "sites": [["Li", "8f", 0.0575, 0.1957, 0.9753], ["V", "4c", 0.25, 0.25, 0], ["V", "8f", 0.1512, 0.2381, 0.7142], ["Si", "4e", 0, 0.1993, 0.25], ["Si", "8f", 0.1556, 0.3167, 0.4005], ["O", "8f", 0.0408, 0.017, 0.1385], ["O", "8f", 0.0706, 0.4296, 0.3125], ["O", "8f", 0.1481, 0.461, 0.5395], ["O", "8f", 0.1538, 0.018, 0.8956], ["O", "8f", 0.2354, 0.4748, 0.3351]], "relaxed_in": "r²SCAN+U (U = 1 eV on V)", "starting_structure": "a calculated one from the Materials Project"}, "ground_state": {"method": "r²SCAN+U", "program": "dft", "energy_above_hull_meV_per_atom": 47, "magnetic_order": "ferrimagnetic", "kind_of_order_is_decided_in_this_method": false}, "notes_on_the_results": {"notes": ["By Löwdin's projections, V1's d orbitals hold 3.59 electrons, and dxy + dx²−y² − (dxz + dyz)/2 − dz² is −0.07, with z along the axis of Vzz; V2's d orbitals hold 3.53 electrons, and dxy + dx²−y² − (dxz + dyz)/2 − dz² is −0.03, with z along the axis of Vzz. These counts move charge from anions to cations, so they compare only between sites with like neighbours, and to about 0.03 electron. A positive imbalance makes Vzz more positive, but uneven p orbitals, which aren't counted, often outweigh it.", "Where the asymmetry is near 1, Vzz's sign and axis say little.", "The remaining notes are on the crystal's structure and ground state.", "The magnetic order is undecided, since the lowest states are too close to rank with confidence.", "The gap depends on the order: in r²SCAN+U and on the same k-points, another state, with opposed spins and no net moment, has a gap that is 0.10 eV wider."]}, "run_times": {"this_property": ["r²SCAN+U single point with electric field gradients (36 atoms, 120 k-points, spin-polarised): 65 s on 16 vCPUs (Intel Xeon).", "r²SCAN+U single point (36 atoms, 120 k-points, spin-polarised): 38 s on 16 vCPUs (AMD EPYC).", "Together these used 27 vCPU-minutes."]}}